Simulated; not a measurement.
{"formula": "Na3NpTi2S6", "space_group": "C2/m", "property": "relaxed structure and formation energy", "method": {"name": "r²SCAN", "program": "dft", "known_error": "On compounds of Pa to Cm in our tests, with or without rVV10, it missed over 50 measured formation enthalpies by 0.07 to 0.08 eV per atom and 147 volumes by 2.2% on average."}, "notes": ["A learned potential took the relaxation's first steps, and DFT finished it. No distortion of lower symmetry was looked for, except any that an order of spins or orbitals brings, so the crystal may be unstable against one.", "The values with spin–orbit coupling rest on a further run, with no atom moved and the spins started along c. All the others leave it out. With Pa to Cm we haven't tested the coupling's effect on the formation energy against measurement, and it can differ much between functionals and between programs.", "The hull is built from a list of measured and predicted phases of these elements, in the same method. Most of those were relaxed by a learned potential and then loosely by DFT, which in a few left the potential's cell as it was.", "In our tests the cohesive energies of 22 transition metals missed by 0.4 eV per atom on average, and a compound carries its elements' errors in proportion.", "In our tests the cohesive energies of Th to Cm missed by up to 1 eV per atom.", "The states at the Fermi level are averaged over about 0.1 eV.", "A label such as Na1 counts that element's sites, in the structure's order.", "The formation energy is relative to bcc Na, α-Np, ω-Ti (lower in r²SCAN than its usual form) and orthorhombic S₈.", "Our list of phases has no other structure of this formula, so none was compared.", "A partly filled 5f shell has several states in r²SCAN, and a calculation can end in one that is up to 0.1 eV per atom above the lowest, with another gap and another ranking of the magnetic orders.", "The moments on neptunium are the spins alone, without the orbital moment, which opposes the spin and is usually as large or larger. The real moments on neptunium, and their order, may be quite different, or they may vanish.", "Neptunium has no stable isotope, so this crystal is radioactive.", "r²SCAN puts the filled 5f levels of neptunium too high and the empty ones too low, which can close a gap, and then makes its magnetic order unreliable.", "Without a U, r²SCAN can turn an insulating sulfide or selenide with moments into a metal, as r²SCAN did GaV₄S₈ in our tests, though most such metals had no gap in HSE06 either.", "r²SCAN can give a metal moments that are too large, or that the real one lacks, and can choose the wrong order."], "caution": "Some of these results are doubtful; see the notes after them.", "structure": {"cell": {"a": 6.504, "b": 11.298, "c": 6.957, "beta": 108.37}, "sites": [["Na", "2a", 0, 0, 0], ["Na", "4g", 0, 0.3379, 0], ["Np", "2d", 0, 0.5, 0.5], ["Ti", "4h", 0, 0.1684, 0.5], ["S", "4i", 0.215, 0, 0.7168], ["S", "8j", 0.2521, 0.3216, 0.7177]], "relaxed_in": "r²SCAN", "before_relaxation": {"source": "a calculated one from the Alexandria database", "space_group": "C2/m", "cell": {"a": 6.453, "b": 11.201, "c": 7.028, "beta": 107.99}, "sites": [["Na", "2a", 0, 0, 0], ["Na", "4g", 0, 0.3371, 0], ["Np", "2d", 0, 0.5, 0.5], ["Ti", "4h", 0, 0.1682, 0.5], ["S", "4i", 0.2182, 0, 0.7153], ["S", "8j", 0.2492, 0.3232, 0.716]]}}, "values": {"formation_energy_eV_per_atom": -1.675, "energy_above_hull_meV_per_atom": 32, "cohesive_energy_eV_per_atom": 4.57, "band_gap_eV": 0.0, "states_at_fermi_level_per_eV_per_atom": 0.45, "unenhanced_sommerfeld_coefficient_mJ_per_K2_per_mol_of_atoms": 1.05, "density_g_per_cm3": 4.07, "volume_Å3_per_atom": 20.22, "magnetic_order": "ferromagnetic", "kind_of_order_is_decided_in_this_method": false, "net_moment_μB_per_formula_unit": 6.0, "formation_energy_with_spin_orbit_eV_per_atom": -1.665, "band_gap_with_spin_orbit_eV": 0.0, "states_at_fermi_level_with_spin_orbit_per_eV_per_atom": 0.45, "dimensions_of_bonding": 3, "is_polar": false, "nearest_neighbours_Å": {"Ti–S": 2.53, "Np–S": 2.73, "Na–S": 2.75}, "neighbours": {"Na1": "6 S (2 at 2.75 and 4 at 2.92 Å) [NaS₆ octahedron, angles 79 to 101°]", "Na2": "6 S (2 at 2.78, 2 at 2.89 and 2 at 2.93 Å) [NaS₆ octahedron, angles 79 to 101°]", "Np": "6 S (2 at 2.73 and 4 at 2.74 Å) [NpS₆ octahedron, angles 85 to 95°]", "Ti": "6 S (2 at 2.53, 2 at 2.54 and 2 at 2.55 Å) [TiS₆ octahedron, angles 84 to 94°]", "S1": "2 Ti at 2.55 Å, 1 Np at 2.73 Å and 3 Na (1 at 2.75 and 2 at 2.89 Å)", "S2": "2 Ti at 2.53 and 2.54 Å, 1 Np at 2.74 Å and 3 Na (1 at 2.78, 1 at 2.92 and 1 at 2.93 Å)"}, "shortest_distances_of_other_pairs_Å": {"Na–Na": 3.66, "Ti–Ti": 3.74, "Np–Ti": 3.75, "Na–Np": 3.93, "Na–Ti": 3.94}, "lowest_mixture_of_other_formulas": [{"formula": "NaTiS2", "space_group": "R-3m", "share_of_atoms": 0.667, "formation_energy_eV_per_atom": -1.597, "structure_is_from": "the Materials Project"}, {"formula": "NaNpS2", "space_group": "R-3m", "share_of_atoms": 0.333, "formation_energy_eV_per_atom": -1.927, "structure_is_from": "OQMD"}], "energy_above_that_mixture_meV_per_atom": 32}, "notes_on_the_results": {"notes": ["Another state ties with parallel spins, which are shown by convention.", "Through its 6 S, each Na shares edges with 6 Na, 2 Np and 4 Ti, and corners with 2 Np and 4 Ti. Through its 6 S, Np shares edges with 6 Na and 6 Ti, and corners with 6 Na. Through its 6 S, Ti shares edges with 6 Na, 3 Np and 3 Ti, and corners with 6 Na.", "The magnetic order is undecided, since the lowest states are too close to rank with confidence."]}, "run_times": {"relaxation_and_ground_state": ["The learned potential PET-OMat, first guess at the structure, which DFT may not use (12 atoms): 15 s on 4 vCPUs (AMD EPYC).", "r²SCAN single point (12 atoms, 36 k-points, spin-polarised): 59 s on 4 vCPUs (Intel Xeon).", "r²SCAN single point, 20 runs (spin-polarised): from 29 s (12 atoms, 192 k-points, light settings) to 17 min (24 atoms, 245 k-points) on 16 vCPUs, summing to 81 min.", "r²SCAN single point (48 atoms, 60 k-points, spin-polarised, light settings): 57 min on 32 vCPUs (Intel Xeon).", "r²SCAN relaxation, 2 runs (spin-polarised, 6 steps): 4.8 min (12 atoms, 180 k-points) and 6.7 min (24 atoms, 105 k-points) on 16 vCPUs (Intel Xeon).", "r²SCAN single point, with its SCF unconverged, 2 runs (spin-polarised, light settings): 9.8 min (24 atoms, 96 k-points) and 13 min (48 atoms, 60 k-points) on 16 vCPUs (Intel Xeon).", "r²SCAN single point with band energies, 2 runs (12 atoms, 450 k-points, spin-polarised): 2.4 min (bands at 23 k-points) and 2.8 min (bands at 272 k-points) on 16 vCPUs (Intel Xeon).", "r²SCAN single point with density of states (12 atoms, 100 k-points, 800-point k-mesh for the density of states, spin-polarised): 52 s on 16 vCPUs (Intel Xeon).", "r²SCAN+SOC single point with density of states (12 atoms, 100 k-points, 800-point k-mesh for the density of states): 4.0 min on 16 vCPUs (AMD EPYC).", "Together these used 64 vCPU-hours."]}}